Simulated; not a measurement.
{"step": "Al(CH3O)I2* → Al(CH3O)I* + I*", "face": "D0₂₃-ZrAl₃(110)", "about": "Part of a network of reactions for the thermal atomic layer deposition of ZrAl3 on itself. The slab was cut from the crystal at rev-vdW-DF2's lattice (a = 4.007, c = 17.296 Å), and is 8.6 Å thick, with its lowest 57% of atoms held and Al outermost. In rev-vdW-DF2 it had the lowest surface energy of 26 endings of 5 low-index faces that aren't polar, each in its smallest cell, at chemical potentials midway between those of the film's equilibria with its two neighbouring solids. In rev-vdW-DF2's tests of this slab with Cl, CO and an adatom, a finer k-mesh than the energies' moved an energy of adsorption by up to 0.03 eV (1.9%), a wider cell (where the site was the same) by 0.01 eV (0.7%), and more held layers by 0.05 eV (3.6%), where the percentages are of those energies' mean size. The film is taken to be this form of the crystal, though it may grow in another, or be amorphous.", "method": "Plane-wave PAW DFT in our DFT code. rev-vdW-DF2 made the structures and vibrations, from starts that learned potentials proposed, and r²SCAN+rVV10, optB88-vdW and RPBE are single points on those structures. optB88-vdW is close kin to rev-vdW-DF2, so their agreement shows little, and RPBE has no dispersion, so it binds large fragments too weakly. A star marks what is adsorbed. Each fragment is alone in its cell on a clean face, where a film that grows is crowded and rough. Energies are electronic, with no zero-point energy unless they say so. The slab is Al66Zr18, with its lowest 48 atoms held, in a cell of 1.47 nm² by 25 Å, with a dipole correction. Its k-mesh is 2×2 shifted for structures and 3×3 shifted for energies, which are extrapolated from a Gaussian smearing of 0.2 eV. Each energy had a search for lower electronic states. rev-vdW-DF2's also tested for a magnet, and the other methods have spin only where it found one. Wavenumbers are with the slab held still, so by the reduced mass the stretch of a bond to one of its atoms is too low, by up to about half where that atom is much the lighter. Reactants and products are each at their lowest found, and apart, from runs that aren't among those timed here. Free molecules and solids were relaxed in rev-vdW-DF2 too, in cells and meshes of their own, and each method has one cutoff for them and the slab. Atoms count as bonded within 1.22 times the sum of their covalent radii plus 0.1 Å, and hollows of different stacking aren't told apart.", "search": "The learned potential PET-MAD began 18 scans and 40 guesses with the bonds half made, and refined the lowest, which it also tried at 24 other places. Another learned potential climbed from 32 copies of the lowest tops. DFT tried 3 of the lowest paths, and a lower one may exist. Moves between sites and conformers are taken to be faster than the step. One calculator jumped between all these structures, which is the likely cause of any warning on its trajectory's energy.", "known_errors": ["Against 15 barriers of small molecules on Ru, Rh, Ir and NiAl, derived from measurements (three are those of functionals that match molecular beams, one of them RPBE), the mean absolute error was 0.41 eV (46% of the mean size) in rev-vdW-DF2, 0.50 (55%) in r²SCAN+rVV10, 0.35 (39%) in optB88-vdW and 0.16 (18%) in RPBE. On average rev-vdW-DF2 put the 7 from the gas 0.56 eV (77%) too low, the 5 splittings on the surface 0.29 eV (31%) too low and the 3 recombinations 0.28 eV (22%) too high. In rev-vdW-DF2, 29 differences between them of over 0.2 eV (0.87 on average) were 58% off, and 86% had the right sign. So rev-vdW-DF2 missed our pass mark (0.2 eV and 25%, with differences under 50% off and 85% right in sign). RPBE met it. Trends between faces are barely tested. No measured case had a halogen, a precursor or a large ligand, or was on Mo or a silicide.", "In all 26 whole reactions that were checked against tabulated enthalpies (of metal halides, carbonyls and RuO₄), all four methods put the way from the gaseous precursor to the film too far uphill, by a mean 1.6 to 1.9 eV a molecule (47% to 57% of the mean size). Their spread doesn't show this error, and how it's shared among the steps is unknown.", "A random 162 steps were searched again on PET-MAD alone, about three times as hard and from another seed. In rev-vdW-DF2 its top was over 0.1 eV lower (about 14% of a typical barrier) in 24, and that much higher in 11. Only 10 of the lower ones were converged saddles that lead to the products, and those were at most 0.5 eV lower.", "As a test of the program alone, VASP made r²SCAN+rVV10 single points on the same structures for 1099 steps of smaller fragments without spin. Its barriers differed from our DFT code's by a mean 0.004 eV (0.6% of their mean size), and by at most 0.03."], "outcome": "The top is a saddle that was converged on DFT's forces, with a negative curvature along its mode. DFT relaxations from its two sides gave the structures before and after it. Those could stop at 0.05 eV/Å, so either may be a shelf and no true minimum.", "top_above_the_reactants_eV": {"rev-vdW-DF2": 0.05, "r²SCAN+rVV10": 0.05, "optB88-vdW": 0.05, "RPBE": 0.04, "range": "0.01 eV, of values near zero (0.00 eV without RPBE)"}, "top_above_the_free_molecule_eV": {"rev-vdW-DF2": -3.0, "r²SCAN+rVV10": -3.15, "optB88-vdW": -3.0, "RPBE": -1.9, "range": "1.25 eV, 45% of their mean size (0.15 eV without RPBE)", "signs": "agree"}, "reaction_energy_eV": {"rev-vdW-DF2": 0.01, "r²SCAN+rVV10": 0.02, "optB88-vdW": 0.03, "RPBE": -0.13, "range": "0.16 eV, of values near zero (0.02 eV without RPBE)", "signs": "too near zero to tell"}, "rates": {"about": "By transition-state theory, at kT/h over the highest in free energy of the top and the two sides, with no tunnelling, diffusion or count of equivalent paths. Where two fragments meet, a constant is per site, and is to be multiplied by both coverages. The adsorbate's atoms vibrate harmonically on a rigid slab, with imaginary modes and those under 50 cm⁻¹ raised to that, which understates the entropy of what is loosely bound.", "°C": [200, 300, 400], "forward": {"rev-vdW-DF2_zero_point_change_to_the_top_eV": -0.01, "rev-vdW-DF2_prefactor_over_the_top_at_300_°C_per_s": "1.9e+12", "log10_rate_constant_per_s": {"rev-vdW-DF2": [11.8, 11.9, 11.9], "r²SCAN+rVV10": [11.8, 11.9, 12.0], "optB88-vdW": [11.8, 11.9, 12.0], "RPBE": [11.9, 12.0, 12.0], "range": [0.1, 0.1, 0.1], "range_without_RPBE": [0.0, 0.0, 0.1]}}, "backward": {"rev-vdW-DF2_zero_point_change_to_the_top_eV": 0.0, "rev-vdW-DF2_prefactor_over_the_top_at_300_°C_per_s": "1.2e+12", "log10_rate_constant_per_s": {"rev-vdW-DF2": [11.7, 11.8, 11.8], "r²SCAN+rVV10": [11.8, 11.9, 11.9], "optB88-vdW": [11.9, 11.9, 11.9], "RPBE": [10.3, 10.6, 10.8], "range": [1.6, 1.3, 1.1], "range_without_RPBE": [0.2, 0.1, 0.1]}}, "from_the_gas": {"about": "Of an ideal gas that is trapped at every collision, and then either leaves or takes this step, on 15 sites a nm².", "collisions_per_site_and_s_at_10_Pa": [4600.0, 4200.0, 3800.0], "log10_chance_per_collision": {"rev-vdW-DF2": [0.0, 0.0, 0.0], "r²SCAN+rVV10": [0.0, 0.0, 0.0], "optB88-vdW": [0.0, 0.0, 0.0], "RPBE": [0.0, 0.0, 0.0], "range": [0.0, 0.0, 0.0], "range_without_RPBE": [0.0, 0.0, 0.0]}}}, "in_rev-vdW-DF2": {"apart": {"Al(CH3O)I2*": "Al to 3 Al and 1 Zr; O to 1 Al; I to 1 Al (×2)", "Al(CH3O)I*": "Al to 4 Al and 1 Zr; O to 1 Al", "I*": "I to 2 Al"}, "along_the_path": {"before": {"eV_against_the_top_on_the_structures_mesh": -0.03, "parting_Al1–I7_Å": 2.74, "bonded": "Al to 4 Al and 1 Zr; O to 1 Al; I to 1 Al (×2)"}, "top": {"eV_against_the_top_on_the_structures_mesh": 0.0, "parting_Al1–I7_Å": 2.96, "bonded": "Al to 4 Al and 1 Zr; O to 1 Al; I to 1 Al"}, "after": {"eV_against_the_top_on_the_structures_mesh": -0.11, "parting_Al1–I7_Å": 3.77, "bonded": "Al to 4 Al and 1 Zr; O to 1 Al; I to 2 Al"}}, "at_the_top": {"bonds_to_the_slab_Å": {"Al1–Zr(s)": [2.81], "Al1–Al(s)": [2.83, 2.92, 3.05, 3.15], "O6–Al(s)": [1.89], "I7–Al(s)": [2.74]}, "own_bonds_Å": {"C2–H3": 1.1, "C2–H4": 1.1, "C2–H5": 1.1, "Al1–O6": 1.85, "C2–O6": 1.44, "Al1–I7": 2.96, "Al1–I8": 2.57}, "bader_charge_e": -1.18, "bader_charges_e": {"Al1": 1.17, "C2": 0.45, "H3": 0.02, "H4": 0.04, "H5": 0.02, "O6": -1.48, "I7": -0.7, "I8": -0.71}, "work_function_eV": {"clean": 4.21, "with_it": 4.36}, "d_band_centre_of_the_bonded_atoms_when_clean_eV": 1.24, "largest_move_of_a_slab_atom_Å": 0.18, "wavenumbers_cm-1": "11i 27 37 48 67 77 81 99 134 159 200 201 324 400 503 992 1130 1155 1419 1435 1441 2932 3008 3027", "structure_Å": "Al1 0.00 0.00 1.31; C2 -0.31 2.57 2.84; H3 -1.02 3.41 2.75; H4 -0.59 1.94 3.69; H5 0.71 2.97 2.98; O6 -0.37 1.78 1.64; I7 2.64 0.04 2.64; I8 -1.27 -1.33 3.11; Zr(s) 0.05 -0.31 -1.49; Al(s) 2.51 -0.79 0.04; Al(s) 0.55 -2.80 -0.01; Al(s) -2.56 0.19 -0.34; Al(s) -0.51 2.37 -0.15"}}, "notes": ["No barrier was sought between the gas and its adsorbed state."], "run_times": ["a search for a fragment's poses with the learned potential PET-MAD (92 atoms): 917 s on 16 vCPUs (Intel Xeon).", "a search for a step's saddles with the learned potential PET-MAD (92 atoms): 425 s on 16 vCPUs (Intel Xeon).", "rev-vdW-DF2 search for a saddle and its ends in our DFT code, with the learned potential PET-MAD choosing the steps (92 atoms): 449 s on 16 vCPUs (Intel Xeon).", "rev-vdW-DF2 relaxation of a slab in our DFT code (84 atoms): 34 s on 16 vCPUs (Intel Xeon).", "rev-vdW-DF2 single point on a slab in our DFT code, with a search for lower electronic states, 3 runs (84 to 92 atoms): 63 to 954 s each on 16 vCPUs (AMD EPYC, Intel Xeon).", "r²SCAN+rVV10 single point on a slab in our DFT code, with a search for lower electronic states, 2 runs (84 to 92 atoms): 99 to 172 s each on 16 vCPUs (AMD EPYC, Intel Xeon).", "optB88-vdW single point on a slab in our DFT code, with a search for lower electronic states, 2 runs (84 to 92 atoms): 46 to 56 s each on 16 vCPUs (AMD EPYC).", "RPBE single point on a slab in our DFT code, with a search for lower electronic states, 2 runs (84 to 92 atoms): 31 to 73 s each on 16 vCPUs (AMD EPYC, Intel Xeon).", "searches for saddles and their ends with a learned potential, and not DFT (92 atoms): 32 s on one shared H100.", "rev-vdW-DF2 force constants of an adsorbate by finite differences in our DFT code, 2 runs (92 atoms): 312 to 718 s each on 16 vCPUs (AMD EPYC, Intel Xeon)."]}